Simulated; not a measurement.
{"formula": "YTa6C3S6", "space_group": "C2/m", "property": "optical response and colour of a metal", "method": {"name": "r²SCAN", "program": "dft", "known_error": "In our tests on 21 metals, its reflectance near 633 nm missed the measured one by 4 percentage points in the median, but by 19 to 28 in copper, TiN and AuAl₂, and in an earlier test by 38 in VN."}, "notes": ["The spectrum is that of independent particles, without local fields or spin–orbit coupling. The free electrons' damping isn't calculated, but taken as 0.1 eV. The transitions between bands are smeared by 0.1 eV, and their lifetimes, which would smooth peaks and dips, are left out.", "A reflectance is a flat surface's at normal incidence, and the colour is that of its mirror reflection in daylight. They and ε are means over polarisations. The film is free-standing and has that mean ε, and the sunlight is AM1.5G. The sphere is far smaller than the wavelength, and a value for a range is a mean over photon energy. The dip is the lowest clear local minimum from 390 to 750 nm, and its place is only rough.", "The lowest plasmon is taken as the first energy at which ε₁ rises through zero with an ε₂ under 2, or under 5 if that zero is sharp. The strongest peak of energy loss can lie far higher. Over 8 eV ε₁ often grazes zero, so the plasmon can be many eV wide, and another zero could have counted. Its energy hasn't been tested against measurement."], "structure": {"cell": {"a": 5.779, "b": 10.008, "c": 9.464, "beta": 101.73}, "sites": [["Y", "2a", 0, 0, 0], ["Ta", "4i", 0.1272, 0, 0.3808], ["Ta", "8j", 0.1267, 0.3333, 0.3801], ["C", "2d", 0, 0.5, 0.5], ["C", "4h", 0, 0.1671, 0.5], ["S", "4i", 0.2709, 0, 0.7985], ["S", "8j", 0.2362, 0.169, 0.2016]], "relaxed_in": "r²SCAN", "starting_structure": "a guess, made by putting other elements into another crystal's structure, and relaxing or resizing it with learned potentials"}, "values": {"unscreened_plasma_energy_of_free_electrons_eV": 3.86, "least_unscreened_plasma_energy_over_polarisations_eV": 1.02, "polarisation_of_plasmon_and_onset": "in the direction in which the crystal conducts best", "lowest_plasmon_eV": 21.42, "interband_onset_eV": null, "reflectance_percent": {"450 nm": 31, "550 nm": 32, "633 nm": 33, "650 nm": 34}, "permittivity_at_633_nm": {"ε1": 5.5, "ε2": 6.6}, "dip_in_reflectance": {"wavelength_nm": 500, "reflectance_percent": 31}, "interband_ε2": {"0.5 eV": 25, "0.75 eV": 14, "1 eV": 10, "1.25 eV": 7.1, "1.5 eV": 6.5, "2 eV": 6.5, "3 eV": 9.6, "5 eV": 9.2}, "colour_CIELAB": {"L*": 64, "a*": 2, "b*": 1, "C*": 2}, "sunlight_absorbed_by_an_opaque_piece_percent": 54, "daylight_through_a_10_nm_film_percent": 50, "width_of_hyperbolic_range_eV": 1.05, "absorption_of_a_small_sphere_in_water_um2_per_um3": {"400 to 700 nm": 16, "700 to 1350 nm": 10}, "mean_interband_ε2_from_800_to_2500_nm": 11}, "ground_state": {"method": "r²SCAN", "program": "dft", "energy_above_hull_meV_per_atom": 9, "magnetic_order": "none"}, "notes_on_the_results": {"notes": ["The free electrons' plasma energy is 3.86 eV (4.7 along a, 4.7 along b and 1.0 perpendicular to the ab plane). The plasmon is given for light polarised in the direction in which the crystal conducts best. That polarisation's ε₁ first rises through zero at 1.89 eV, but with an ε₂ of 5.8 that is too damped to count as a plasmon. The lowest zero that is sharp, or has little loss, is the plasmon at 21.42 eV.", "Up to 8 eV, the mean ε₂ of the transitions between bands has local peaks of 9.6 at 3.1 eV and 11 at 5.4 eV. For light polarised in the direction in which the crystal conducts best, the ε₂ of the transitions between bands is already over 1 at 0.3 eV, the lowest energy that is looked at, so no onset is given. A clear window, in which it stays under 1 just above the plasmon, is looked for only where the plasmon lies under 5 eV.", "At 633 nm, depending on the polarisation, the reflectance runs from 31 to 38%, a contrast of 8 points by the unrounded values.", "Between 0.5 and 5 eV, a small sphere of it in water absorbs with its most prominent peak at 1.65 eV, where its cross-section for each volume is 20 μm² per μm³ and ε is −2.7 + 6.2i for the polarisation that absorbs most. By 5 eV that cross-section has risen further, to 34. The sphere's plasmon needs ε₁ near −3.5 and a small ε₂.", "From 0.40 eV to 1.45 eV the crystal is hyperbolic: ε₁ is negative for one polarisation and positive for another, and in both larger in size than ε₂. The loss matters least at 0.52 eV, where ε is −84 + 48i along a and 11 + 5.9i perpendicular to the ab plane. Its lower end is set by the positive ε₁, and just beyond it ε is 8.9 + 8.9i perpendicular to the ab plane. Its upper end is set by the negative ε₁, and just beyond it ε is −6.5 + 6.6i along a."]}, "run_times": {"this_property": ["r²SCAN single point with independent-particle optics (16 atoms, 288 k-points, 144-point k-mesh for the optics, 185 bands, k·p interpolation between the k-points): 82 s on 16 vCPUs (AMD EPYC)."]}}